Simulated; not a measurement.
{"what": "Modifying a surface, as before an etch: added H, on bare bixbyite In₂O₃(111)", "coverage": "24 H atoms in the cell, which is 13.5 per nm², or 24 for each (1×1) cell of the unreconstructed face", "series": "The coverage changes, through 4, 8, 12, 18, 24 and 36 in the cell.", "method": "Plane-wave PAW DFT in our DFT code, with a smooth cutoff centred on 570 eV, a Γ-centred 2×2 mesh, a dipole correction, and Gaussian smearing of 0.02 eV, extrapolated to zero. Slabs and gases were relaxed in r²SCAN+rVV10. RPBE, rev-vdW-DF2 and HSE06 are single points on the r²SCAN+rVV10 structures and lattice, and of those only rev-vdW-DF2 has dispersion. The cell keeps the untreated lattice, so a modified layer can be strained. Energies have no zero-point, thermal or spin–orbit terms, and none is a barrier. Each slab's energy had a search for lower electronic states, spin-polarised ones included (a lighter one in HSE06). Each gas is the lowest of a few shapes, in each functional's own lowest spin, which needn't be the measured ground state.", "starting_surface": "In₄₈O₇₂, over 177.7 Å². The slab was cut from the bulk crystal, with 3 trilayers, of which the lowest is held. Its back is bare and relaxed.", "search": "Basin hopping with short anneals, on the learned potentials PET-MAD-XS and PET-MAD-S (1.6), which have no spin, tried 13,529 structures, with the added atoms on the surface, in its bonds and beneath it. From the lowest, 400 more were tried on another learned potential. The lowest structures at a neighbouring coverage (after a further search) were also tried here, first on a learned potential. The structure shown was missed by this coverage's own search, and found by a further search from a neighbouring coverage's lowest. The surface's own atoms could move, but none was added or lost. A structure didn't count if a molecule had come off (but for a hydride that hydrogen bonds hold), if two like added atoms had bonded, if one lay among the held atoms, or if it stood over 6 Å above the starting top. DFT calculated 28 of them and relaxed 17, with PET-MAD-S choosing the optimiser's steps. The lowest in this cell needn't be the real surface's form, nor one that it can reach.", "known_errors": "This surface's values haven't been checked against measurements. On elemental metals, r²SCAN+rVV10 overbound 14 measured adatoms by a mean 12% of their bonds (0.41 eV), and RPBE erred by 5%. Against nine measured enthalpies of reactions among main-group gases, the bare electronic energies were off by a mean 2% (0.16 eV) in r²SCAN+rVV10, 8% in RPBE, 5% in rev-vdW-DF2 and 2% in HSE06. Against four of tungsten's fluorides, which also lack spin–orbit coupling, r²SCAN+rVV10 overbound by a mean 7% (0.9 eV). Removal energies haven't been checked against measurements, and aren't etch rates. They can jump by several eV between coverages, with how well the hole heals. Of about 1,600 whose remaining atoms another calculation also reached, a fifth were over 10% lower with the rest in its lowest known form. RPBE's removal energies can be far below the others'. In one test each on Si, TiN and HfO₂, relaxing the slabs in RPBE at its own volume raised them by 1, 5 and 19% (up to 0.65 eV), which closed under a fifth of that difference. A second search, twice as hard and from another seed, ended over 0.05 eV a cell above or below the first in 3 of 78 plain overlayers, and in 33 of 76 rebuilt layers. Those 33 differed by a median 3% of the mean reaction energy (0.04 eV), and four by over 10%. On the same structures and one k-point, VASP differed from our DFT code by a mean 0.7% in both 173 reaction energies (0.01 eV) and 100 removal energies (0.03 eV). Lower structures can still have been missed. A rebuilt layer's shift of levels depends on the structure that its search ended in, which all the methods share. In 76 such layers a second search moved it by a mean 22% (0.24 eV) in r²SCAN+rVV10, and by up to 2 eV, with a change of sign. It moved 78 plain overlayers' shifts by a mean 4%, and seven of those by 0.05 to 0.5 eV.", "doubts": ["Some of these results are doubtful; see the notes after them."], "lowest_structure_in_r²SCAN+rVV10": "Back bonds broken in the cell: 26. Added atoms that lie beneath a neighbour, other than H on N, O or a halogen: 0. Atoms other than H, N, O, S and halogens that lie over 1.2 Å from the starting places that they best match: 3 In (up to 7.9 Å; 3 lifted by over 1.5 Å, and at most 2.4). New bonds among the surface's own atoms: 2 In–O and 7 In–In. Formed, and still on the surface: 4 H₂O (2 bonded to an atom of the surface).", "reaction_energies_eV (negative is downhill)": [{"reaction": "1/2 H₂(g) → H(surface)", "mean_from_the_starting_surface": {"r²SCAN+rVV10": -0.2, "RPBE": -0.2, "rev-vdW-DF2": -0.25, "HSE06": -0.29}, "methods_on_its_sign": "they agree", "mean_from_18_to_24_in_the_cell": {"r²SCAN+rVV10": -0.06, "RPBE": -0.02, "rev-vdW-DF2": -0.09, "HSE06": -0.1}}, {"reaction": "H(g) → H(surface)", "mean_from_the_starting_surface": {"r²SCAN+rVV10": -2.54, "RPBE": -2.49, "rev-vdW-DF2": -2.68, "HSE06": -2.55}, "methods_on_its_sign": "they agree"}], "taking_off_an_atom": {"about": "The energy to take one atom of the surface into the gas, alone or with ligands from within 5 Å. PET-MAD-S ranked up to 12 unlike atoms that have enough within that reach, mostly with only their own and the nearest others, and DFT relaxed what the easiest of those left behind. That had no further search, so each value is an upper bound on its reaction's energy in this cell. A lone atom was taken from a modified site. Bonds and moves are net changes, since a like atom can drop into the hole. Only these products were tried.", "from_this_surface": [{"leaves_as": "H₂O(g)", "its_unpaired_electrons_in_r²SCAN+rVV10": 0, "energy_eV": {"r²SCAN+rVV10": 0.74, "RPBE": 0.22, "rev-vdW-DF2": 0.66, "HSE06": 0.5}, "methods_on_the_sign": "they agree", "its_ligands": "It had 2 of its 2 ligands already.", "atoms_tried": 12, "largest_move_of_the_rest_Å": 1.2, "doubts": ["Some of these results are doubtful; see the notes after them."], "notes_on_the_results": {"doubts": ["It has little or no gap in r²SCAN+rVV10, and the mesh was chosen for a slab with one.", "In r²SCAN+rVV10, aligned at the held atoms, its highest filled level lies at +0.8 eV from the starting surface's lowest empty one, so electrons have probably gone into the conduction band. The step to the next level is then no true gap, and the energy may depend more than usual on the cell, the mesh and the functional.", "In HSE06 the program warned of: gap may close."]}}]}, "the_modified_layer": {"about": "All in r²SCAN+rVV10, as means over each group. For the surface's own atoms, two numbers are the values before and after the modification. Bonds are judged by distance. A back bond joins two of the starting surface's atoms, other than H and terminal groups, and counts as broken once it's 25% longer or another atom has gone into it. ICOHP (more negative for a stronger covalent bond, and not a bond energy) and the bond order ICOBI come from our DFT code's own, still provisional projection, and compare only between bonds of the same elements. Bader's charges are left out where their basins are in doubt. Löwdin's depend on the projection, and show only trends.", "added_atoms": [{"atoms": "21 H, bonded to 1 O", "height_over_those_Å": 0.52, "Bader_charge_e": 0.6, "Löwdin_charge_e": 0.39, "H–O": {"length_Å": 0.981, "range_Å": [0.96, 1.03], "ICOHP_eV": -9.16, "ICOBI": 0.76}}, {"atoms": "3 H, bonded to 1 In", "height_over_those_Å": 1.68, "Bader_charge_e": -0.39, "Löwdin_charge_e": -0.18, "H–In": {"length_Å": 1.743, "range_Å": [1.71, 1.77], "ICOHP_eV": -5.07, "ICOBI": 0.81}}], "lowest_and_highest_added_atom_over_the_starting_top_Å": [-2.44, 2.45], "mean_distance_to_the_nearest_like_added_atom_Å": {"H": 2.15}, "the_surface's_atoms": [{"atoms": "2 In, bonded to 1 H of the added atoms", "rise_Å": 0.18, "Bader_charge_e": [1.89, 1.7], "change_of_Löwdin_charge_e": -0.28, "back_bonds_an_atom": {"before": 5.0, "kept": 4.5, "broken": 0.5}, "kept_back_bonds": {"to": "O", "length_Å": [2.143, 2.24], "ICOHP_eV": [-3.86, -3.17], "ICOBI": [0.483, 0.39]}}, {"atoms": "1 lifted In, bonded to 1 H of the added atoms", "rise_Å": 1.56, "Bader_charge_e": [1.91, 1.61], "change_of_Löwdin_charge_e": -0.23, "back_bonds_an_atom": {"before": 5.0, "kept": 3.0, "broken": 2.0}, "kept_back_bonds": {"to": "O", "length_Å": [2.125, 2.098], "ICOHP_eV": [-4.39, -4.18], "ICOBI": [0.569, 0.549]}}, {"atoms": "13 O, bonded to 1 H of the added atoms", "rise_Å": 0.1, "Bader_charge_e": [-1.26, -1.28], "change_of_Löwdin_charge_e": 0.05, "back_bonds_an_atom": {"before": 3.5, "kept": 2.5, "broken": 1.0, "new": {"In": 0.1}}, "kept_back_bonds": {"to": "In", "length_Å": [2.18, 2.271], "ICOHP_eV": [-3.72, -2.82], "ICOBI": [0.463, 0.327]}}, {"atoms": "2 O, bonded to 2 H of the added atoms", "rise_Å": 0.93, "Bader_charge_e": [-1.26, -1.27], "change_of_Löwdin_charge_e": 0.13, "back_bonds_an_atom": {"before": 3.0, "kept": 0.5, "broken": 2.5, "new": {"In": 0.5}}, "kept_back_bonds": {"to": "In", "length_Å": [2.146, 2.169], "ICOHP_eV": [-4.16, -3.3], "ICOBI": [0.547, 0.417]}}, {"atoms": "2 lifted O, bonded to 2 H of the added atoms", "rise_Å": 1.96, "Bader_charge_e": [-1.27, -1.25], "change_of_Löwdin_charge_e": 0.06, "back_bonds_an_atom": {"before": 3.5, "kept": 0.0, "broken": 3.5}}], "broken_back_bonds_in_the_cell": 26, "held_by_hydrogen_bonds_alone": {"H₂O": 2}}, "levels_eV": {"about": "The edges are the highest filled and lowest empty levels on the mesh, from the vacuum over the top face. The whole slab's are often states of its untreated back, so the upper half's take only levels with a third or more of their weight above about the starting slab's middle, and can jump by 1 eV or more as a level crosses that share. They are a thin slab's, which may be surface states, and aren't the bulk's ionisation energy or electron affinity.", "edges": {"r²SCAN+rVV10": {"before": {"whole_slab": [-6.5, -5.09], "upper_half": [-6.5, -5.09]}, "after": "little or no gap, with the Fermi level at -3.05"}, "HSE06": {"before": {"whole_slab": [-7.18, -4.8], "upper_half": [-7.18, -4.8]}, "after": "little or no gap, with the Fermi level at -2.82"}}, "rise_of_the_vacuum_level_over_the_held_atoms'_potential": {"r²SCAN+rVV10": -1.26, "RPBE": -1.24, "rev-vdW-DF2": -1.44, "HSE06": -1.27}}, "other_structures": {"others_that_r²SCAN+rVV10_relaxed_to_within_0.01_to_0.2_eV_a_cell": 2, "some_with_other_sites_or_bonds (which needn't be the next lowest)": [{"r²SCAN+rVV10_energy_above_this_one_eV_a_cell": 0.04, "added_atoms": "21 H bonded to 1 O; 3 H bonded to 1 In. Broken bonds of the surface's own: 26. New ones: 8."}, {"r²SCAN+rVV10_energy_above_this_one_eV_a_cell": 0.06, "added_atoms": "21 H bonded to 1 O; 3 H bonded to 1 In. Broken bonds of the surface's own: 27. New ones: 8."}, {"r²SCAN+rVV10_energy_above_this_one_eV_a_cell": 0.3, "added_atoms": "23 H bonded to 1 O; 1 H bonded to 1 In. Broken bonds of the surface's own: 34. New ones: 12."}]}, "structure": {"about": "Relaxed in r²SCAN+rVV10, in Cartesian Å, and without its 40 deepest atoms.", "cell": [[14.324, 0.0, 0.0], [-7.162, 12.405, 0.0], [0.0, 0.0, 27.0]], "added": ["H 0.22 12.30 12.40", "H 9.54 3.49 12.34", "H 3.12 11.11 11.31", "H 1.22 11.93 11.21", "H 9.87 7.59 11.15", "H 5.73 11.43 11.06", "H -5.33 11.60 11.00", "H -1.00 9.20 11.00", "H -0.26 1.83 10.97", "H 2.02 3.42 10.90", "H -2.98 7.99 10.90", "H 8.53 8.93 10.78", "H 7.70 1.25 10.63", "H 4.05 1.56 10.60", "H -1.95 4.89 10.59", "H -1.87 10.17 10.11", "H -1.33 12.10 10.07", "H 8.40 1.40 9.20", "H -1.85 8.17 9.07", "H -0.23 10.89 8.82", "H 1.47 12.10 8.27", "H 8.96 3.68 7.93", "H -0.71 12.33 7.53", "H -1.72 9.60 7.51"], "others": ["O 0.26 12.22 11.44", "In 5.58 7.56 11.12", "In 1.75 7.29 11.04", "O -3.59 7.21 10.94", "O 2.63 11.69 10.73", "In 9.58 3.25 10.65", "O -1.84 9.24 10.54", "O 5.65 11.56 10.11", "O -5.34 11.65 10.04", "O -0.12 1.85 10.02", "O 7.99 1.94 9.97", "O 11.09 2.18 9.76", "O 3.97 1.67 9.64", "O -1.99 4.90 9.63", "O -1.74 11.55 9.39", "O 9.15 4.79 9.34", "In 1.88 2.90 9.23", "In 11.02 0.12 9.18", "In 7.31 6.11 9.16", "In 5.40 3.44 9.13", "In 8.80 9.41 9.10", "In 3.58 6.21 8.95", "In 2.10 9.31 8.92", "In 10.67 6.18 8.87", "In -7.08 12.39 8.85", "In 0.03 6.06 8.84", "In 5.40 9.34 8.75", "In -1.58 2.91 8.69", "In -3.65 12.21 8.65", "O -1.91 7.40 8.47", "O 9.02 7.44 8.31", "O 0.59 10.68 8.31", "O 3.34 4.14 8.28", "O 9.12 0.56 8.19", "O 0.28 3.92 8.18", "O 3.70 10.63 8.17", "O -3.92 10.19 8.08", "O 1.74 1.06 8.00", "O 7.23 10.41 8.00", "O 12.69 0.86 7.90", "O 8.88 3.27 7.04", "O 7.06 5.99 7.02", "O 5.56 3.05 6.99", "O 3.77 6.46 6.79", "O 10.87 5.85 6.77", "O 1.91 8.97 6.65", "O -0.19 6.29 6.64", "O 6.75 0.04 6.61", "O -1.94 3.39 6.61", "O -1.56 9.51 6.56", "O -3.24 12.38 6.54", "O 5.22 9.02 6.54", "In 3.79 4.27 6.20", "In 8.95 6.95 6.19", "In 8.74 1.15 6.17", "In -2.01 7.34 6.13", "In 0.37 10.39 6.11", "In 1.80 6.95 6.06", "In 3.59 10.32 6.00", "In 0.03 4.15 6.00", "In -3.65 10.31 5.97", "In 7.13 4.13 5.93", "In 2.04 0.87 5.83", "In 6.88 10.19 5.80", "In 12.56 1.33 5.78", "In 5.59 7.09 5.75", "In 10.56 4.02 5.71", "In 5.32 1.35 5.68", "O 0.29 2.00 5.52", "O -5.62 11.18 5.52", "O 5.29 11.65 5.50", "O -3.87 8.26 5.43", "O 1.99 11.63 5.41", "O 1.94 4.88 5.39", "O 10.51 1.85 5.26", "O 7.49 8.17 5.25", "O 3.45 2.40 5.24", "O 7.28 2.18 4.98", "O 8.81 5.14 4.97", "O 5.41 5.04 4.97"]}, "notes_on_the_results": {"doubts": ["It has little or no gap in r²SCAN+rVV10, and the mesh was chosen for a slab with one.", "In r²SCAN+rVV10, aligned at the held atoms, its highest filled level lies at +0.8 eV from the starting surface's lowest empty one, so electrons have probably gone into the conduction band. The step to the next level is then no true gap, and the energy may depend more than usual on the cell, the mesh and the functional.", "In HSE06 the program warned of: gap may close."]}, "run_times": ["r²SCAN+rVV10 relaxation of the starting surface in our DFT code, with other functionals' single points (120 atoms): 1,735 s on 16 vCPUs (Intel Xeon).", "r²SCAN+rVV10 relaxations of a gas in our DFT code, with other functionals' single points, 3 runs (1 to 3 atoms): 29 to 800 s each on 8 vCPUs (AMD EPYC).", "relaxations with the treatment undone, on the learned potential PET-MAD-S (1.6): 45 s on 16 vCPUs (AMD EPYC 9755).", "HSE06 single points in our DFT code, from r²SCAN+rVV10's states (120 atoms): 53 s on one H200.", "basin hopping on the learned potentials PET-MAD-XS and PET-MAD-S (1.6), 6 runs (144 atoms): 4,993 to 10,564 s each on 16 vCPUs (AMD EPYC, Intel Xeon).", "random changes to structures, with no calculation, 2 runs: 8 to 10 s each on 4 vCPUs (Intel Xeon).", "relaxations with a learned potential, and not DFT, 4 runs (144 atoms): 3 to 105 s each on one shared H100.", "r²SCAN+rVV10 relaxations of a coverage's candidates in our DFT code, with other functionals' single points, 3 runs (144 atoms): 4,238 to 7,359 s each on 16 vCPUs (AMD EPYC, AMD EPYC 9755, Intel Xeon).", "r²SCAN+rVV10 relaxations of the surfaces that products leave behind, in our DFT code, with other functionals' single points (141 atoms): 7,107 s on 16 vCPUs (AMD EPYC 9755).", "HSE06 single points in our DFT code, from r²SCAN+rVV10's states (141 atoms): 115 s on one H100."]}